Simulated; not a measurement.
{"formula": "InTaO4", "space_group": "I4_1md", "property": "band gap", "method": {"name": "HSE06, without phonons or spin–orbit coupling, but for the values that name the coupling", "program": "dft"}, "notes": ["The change that spin–orbit coupling makes to the gap is from HSE06 made self-consistent with it."], "caution": "The crystal's structure or ground state is in some doubt; see the notes after the results.", "values": {"band_gap_eV": 4.39, "gap_type": "direct", "valence_top_at": "Γ", "conduction_bottom_at": "Γ", "least_direct_gap_eV": 4.39, "band_gap_with_spin_orbit_eV": 4.38, "least_direct_gap_with_spin_orbit_eV": 4.38}, "structure": {"cell": {"a": 6.779, "c": 6.429}, "sites": [["In", "4a", 0, 0, 0], ["Ta", "4a", 0, 0, 0.4913], ["O", "8b", 0, 0.1941, 0.2743], ["O", "8b", 0, 0.1989, 0.7317]], "relaxed_in": "r²SCAN", "starting_structure": "a calculated one from the Alexandria database"}, "ground_state": {"method": "r²SCAN", "program": "dft", "energy_above_hull_meV_per_atom": 64, "band_gap_eV": 3.3, "band_gap_with_spin_orbit_eV": 3.29, "magnetic_order": "none"}, "notes_on_the_results": {"notes": ["The remaining notes are on the crystal's structure and ground state.", "The crystal lies 64 meV per atom above another structure of this formula, a measured one (COD 4329321) in space group P2/c."], "on_the_method": {"known_error": "In our tests on 35 oxides of early transition metals to which it gave over 4 eV, HSE06's gap was always wider than the measured one, mostly an edge of absorption, by 1.0 eV on average."}}, "run_times": {"this_property": ["HSE06 single point, 2 runs (12 atoms): 7 s (3×3×3 k-mesh) and 10 s (32 k-points) on 16 vCPUs (AMD EPYC).", "HSE06+SOC single point (12 atoms, 3×3×3 k-mesh): 41 s on 16 vCPUs (AMD EPYC).", "Together these used 15 vCPU-minutes."]}}